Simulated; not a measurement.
{"formula": "SrLuSi4N7", "space_group": "P6_3mc", "property": "electric field gradients and quadrupole couplings", "method": {"name": "r²SCAN", "program": "dft", "known_error": "In our tests on 74 crystals, 83 quadrupole couplings of various elements lay typically 10% from the measured ones, and within 25% four times in five, though small ones can be far off."}, "notes": ["The gradients are for atoms at rest. Vzz is the tensor's principal value of largest size. A coupling is the size of eQVzz/h, for the isotope's tabulated quadrupole moment Q (Stone, IAEA, INDC(NDS)-0833, 2021). A site's number counts its element's sites in the structure's order.", "Spin–orbit coupling is left out, which can move the gradients at and beside Lu. In our tests it moved some heavy elements' by next to nothing, and Bi's in Bi₂Se₃ by over half.", "The remaining notes are on the crystal's structure and ground state.", "The gap in r²SCAN is typically 20 to 30% too narrow, by our tests."], "structure": {"cell": {"a": 5.975, "c": 9.732}, "sites": [["Sr", "2b", "1/3", "2/3", 0], ["Lu", "2b", "1/3", "2/3", 0.3711], ["Si", "2a", 0, 0, 0.4468], ["Si", "6c", 0.1737, 0.8263, 0.6808], ["N", "2a", 0, 0, 0.2556], ["N", "6c", 0.1544, 0.8456, 0.5064], ["N", "6c", 0.4896, 0.5104, 0.7346]], "relaxed_in": "r²SCAN", "starting_structure": "a guess, made by putting other elements into another crystal's structure, and relaxing or resizing it with learned potentials"}, "values": {"sites": {"Sr": {"Vzz_1e21_V_per_m2": -0.014, "asymmetry": 0.0, "isotope": "87Sr", "quadrupole_coupling_size_MHz": 0.101, "highest_NQR_line_MHz": 0.017}, "Lu": {"Vzz_1e21_V_per_m2": -2.38, "asymmetry": 0.0, "isotope": "175Lu", "quadrupole_coupling_size_MHz": 201, "highest_NQR_line_MHz": 43.1}, "Si1": {"Vzz_1e21_V_per_m2": 4.06, "asymmetry": 0.0}, "Si2": {"Vzz_1e21_V_per_m2": 5.56, "asymmetry": 0.24}, "N1": {"Vzz_1e21_V_per_m2": -0.58, "asymmetry": 0.0, "Vzz_axis": "along c (towards a neighbouring Si)", "isotope": "14N", "quadrupole_coupling_size_MHz": 0.285, "highest_NQR_line_MHz": 0.214}, "N2": {"Vzz_1e21_V_per_m2": 2.58, "asymmetry": 0.05, "Vzz_axis": "at 48° to its shortest bond (to Si)", "isotope": "14N", "quadrupole_coupling_size_MHz": 1.27, "highest_NQR_line_MHz": 0.974}, "N3": {"Vzz_1e21_V_per_m2": 3.12, "asymmetry": 0.18, "Vzz_axis": "at right angles to c", "isotope": "14N", "quadrupole_coupling_size_MHz": 1.54, "highest_NQR_line_MHz": 1.22}}}, "ground_state": {"method": "r²SCAN", "program": "dft", "energy_above_hull_meV_per_atom": 0, "magnetic_order": "none"}, "notes_on_the_results": {"notes": ["By Löwdin's projections, N1's p orbital along the axis of Vzz holds 1.48 electrons, and the two across it 1.48 each on average; N2's p orbital along the axis of Vzz holds 1.42 electrons, and the two across it 1.56 each on average; N3's p orbital along the axis of Vzz holds 1.41 electrons, and the two across it 1.56 each on average. These counts move charge from anions to cations, so they compare only between sites with like neighbours, and to about 0.03 electron. In our tests an imbalance of under 0.2 electron followed the gradient poorly."]}, "run_times": {"this_property": ["r²SCAN single point with electric field gradients (26 atoms, 196 k-points): 49 s on 4 vCPUs (Intel Xeon).", "r²SCAN single point (26 atoms, 196 k-points): 61 s on 4 vCPUs (Intel Xeon).", "Together these used 7.3 vCPU-minutes."]}}